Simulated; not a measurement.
{"formula": "V2CoPd", "space_group": "P4/mmm", "property": "magnetic ordering temperature, exchange couplings and magnons", "method": {"name": "r²SCAN linear response, with a classical Monte Carlo", "program": "The DFT code and UppASD 6.0.2"}, "notes": ["The spins are turned slightly, with all the electrons free to relax, and the energy is mapped on E = −Σ J e·e over pairs of unit vectors, so a positive J favours parallel spins.", "The model leaves out anisotropy, which can hold a collinear order against a small gain.", "The Curie–Weiss temperature is much rougher than an ordering temperature, and can have the wrong sign where couplings compete.", "A coupling's neighbours are the number of such pairs that an atom of its first site has, on average.", "The remaining notes are on the crystal's structure and ground state.", "r²SCAN puts the magnetic metals Cr, Fe and Co too low in energy beside many of their compounds, so one that has been made can seem unstable, most of all where that element is among its competing phases.", "r²SCAN can give a metal moments that are too large, or that the real one lacks, and can choose the wrong order."], "caution": "Some of these results are doubtful; see the notes after them.", "structure": {"cell": {"a": 2.661, "c": 7.311}, "sites": [["V", "2g", 0, 0, 0.2288], ["Co", "1c", 0.5, 0.5, 0], ["Pd", "1d", 0.5, 0.5, 0.5]], "relaxed_in": "r²SCAN", "starting_structure": "a calculated one from the Alexandria database"}, "values": {"neel_temperature_K": null, "mean_field_temperature_K": null, "curie_weiss_temperature_K": -124, "model_keeps_the_order": false, "magnon_bandwidth_meV": null, "mean_spins_with_what_they_induce_μB": {"V": 0.84, "Co": 1.22}, "chief_couplings": [{"pair": "V–Co", "distance_Å": 2.52, "neighbours": 2, "spins": "opposed", "J_meV": 6.6}, {"pair": "V–Co", "distance_Å": 2.52, "neighbours": 2, "spins": "parallel", "J_meV": 4.1}, {"pair": "V–Co", "distance_Å": 4.53, "neighbours": 4, "spins": "parallel", "J_meV": -1.4}, {"pair": "V–Co", "distance_Å": 4.53, "neighbours": 4, "spins": "opposed", "J_meV": -0.9}, {"pair": "V–V", "distance_Å": 2.66, "neighbours": 4, "spins": "opposed", "J_meV": -9.2}, {"pair": "V–V", "distance_Å": 3.35, "neighbours": 1, "spins": "parallel", "J_meV": -0.36}, {"pair": "V–V", "distance_Å": 3.76, "neighbours": 2, "spins": "parallel", "J_meV": -2.2}, {"pair": "V–V", "distance_Å": 3.76, "neighbours": 2, "spins": "parallel", "J_meV": -0.3}, {"pair": "V–V", "distance_Å": 4.27, "neighbours": 4, "spins": "opposed", "J_meV": -2.7}, {"pair": "V–V", "distance_Å": 5.04, "neighbours": 4, "spins": "parallel", "J_meV": 3.5}, {"pair": "V–V", "distance_Å": 5.32, "neighbours": 4, "spins": "parallel", "J_meV": -2.6}, {"pair": "Co–Co", "distance_Å": 2.66, "neighbours": 4, "spins": "opposed", "J_meV": -28.1}, {"pair": "Co–Co", "distance_Å": 3.76, "neighbours": 2, "spins": "parallel", "J_meV": -6.8}, {"pair": "Co–Co", "distance_Å": 3.76, "neighbours": 2, "spins": "parallel", "J_meV": 0.1}, {"pair": "Co–Co", "distance_Å": 7.31, "neighbours": 2, "spins": "parallel", "J_meV": 6.2}]}, "ground_state": {"method": "r²SCAN", "program": "dft", "energy_above_hull_meV_per_atom": 67, "magnetic_order": "antiferromagnetic", "kind_of_order_is_decided_in_this_method": null}, "notes_on_the_results": {"notes": ["With all its spins parallel, the crystal lies 16 meV per spin above this order in r²SCAN, which is far less than in the model. So its spins don't follow the model, and none of these values can be relied on.", "In this calculation it is a metal.", "All of one atom's couplings add up to: V +40.2, Co +110 meV. In such a sum each counts as positive where it favours this order. The model fades them out between 12 and 24 Å, and each sum is of the faded ones, though the chief couplings are given whole. Pairs that the crystal's symmetry relates have different couplings in this order, which no Heisenberg model on a rigid lattice would give. One cause may be that the order strains the cell, so that the pairs' lengths differ from those listed by up to 0.02 Å. The couplings are therefore averaged, and then add up to: V +43.7, Co +117 meV. In the model, parallel spins lie 46 meV per spin above this order, with the structure held.", "Cooled in UppASD, the model ends in a spiral or canted state, 3.2 meV per spin below this order. That gain is 8.5% of the cooled state's energy. In that state the V–Co pairs at 2.52 Å that are opposed in this order have a mean cosine of +0.84, and the V–Co pairs at 2.52 Å that are parallel in this order have a mean cosine of −0.68. That is for the averaged couplings. With those that were calculated, a small turn lowers this order's energy markedly, so a canted state or another order may lie lower.", "In a classical Monte Carlo (UppASD) the cooled state orders at 276 K, against 452 K in mean field. Since that state isn't the collinear order that was calculated, neither of its temperatures is given as a value. Couplings from small turns may not hold so far from the calculated order, so they suggest only that turning some spins would lower it. Pairs with the small moments of V carry 74% of the couplings. Such moments change their size as they turn, which the model leaves out, so the temperatures are rough.", "The response is on a k-mesh of 1,000 points, with a smearing of 0.1 eV.", "A metal's distant couplings converge slowly. In our test on 142 metals of up to 16 atoms, by the force theorem, a k-mesh 1.5 times as fine, with the couplings faded out by 36 Å, changed the mean-field temperature by a median 1%. It changed those stiffnesses and magnon speeds that we would give as values by a median 3%, and one in ten by over 14%, and it reversed the order's stability against small turns in 9 of the metals.", "The remaining notes are on the crystal's structure and ground state.", "Whether the kind of order is decided isn't given, since it didn't pass our checks.", "In its magnetic order, a distortion strains the crystal by up to 0.6%, which is averaged out in the structure that is given."]}, "run_times": {"this_property": ["r²SCAN single point (8 atoms, 144 k-points, spin-polarised, light settings): 5 s on 4 vCPUs (AMD EPYC).", "r²SCAN single point with exchange couplings (8 atoms, 1,000 k-points, spin-polarised): 47 min on 8 vCPUs (Intel Xeon).", "UppASD, classical Heisenberg Monte Carlo temperature scan with the model's ground state (6 spins and 10,106 couplings per cell, supercells of some thousands of spins): 17 min on 4 vCPUs (Intel Xeon).", "Together these used 7.3 vCPU-hours."]}}